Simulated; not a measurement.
{"formula": "Cu2HgSiTe4", "space_group": "I-42m", "property": "surface energy and band edges", "of": {"face": "(1 1 0)", "terminations": ["Te, with 2 Cu at 0.18 Å beneath it as cut", "HgSiTe2, with Te at 1.98 Å beneath it as cut"]}, "method": {"name": "r²SCAN+rVV10 on a slab, with HSE06 for the band edges that are marked so", "program": "dft", "known_error": "In our tests on ten faces, ionisation energies were on average 0.4 eV off in HSE06 and 0.8 in r²SCAN, and up to 1.1 and 1.7 too low (MgO), and seven faces' affinities 0.3 and 0.4 eV off on average, and up to 0.9 and 1.2; the surface energy is untested."}, "notes": ["The band edges given are the crystal's own.", "The surface stress is rough: in our test on one face of a metal, it went from 0.8 to 1.9 N/m with the mesh and the thickness.", "The cut breaks 3.9 Cu–Te (2.56 Å), 2.0 Hg–Te (2.83 Å) and 2.0 Si–Te (2.55 Å) bonds per nm², for the two new faces together.", "The slab's two sides differ, so its energy and stress are their means, and any pair of numbers is in the order of the terminations.", "The slab is bare and stoichiometric. A learned potential (PET-OMat) chose its cut and starting positions, from which r²SCAN+rVV10 relaxed it, with its middle held. A reconstruction may have been missed.", "The remaining notes are on the crystal's structure and ground state.", "The ground state's two gaps alone don't show whether spin–orbit coupling has inverted the bands.", "r²SCAN+rVV10 puts Cu's and Ag's filled d levels too high, so such a compound's gap is typically 0.6 to 1.1 eV too narrow, and can close.", "With spin–orbit coupling a gap in r²SCAN+rVV10 is usually too narrow, unless the bands are inverted, so it needn't be nearer the real one than the gap without."], "caution": "Some of these results are doubtful; see the notes after them.", "structure": {"cell": {"a": 6.117, "c": 11.78}, "sites": [["Cu", "4d", 0, 0.5, 0.25], ["Hg", "2a", 0, 0, 0], ["Si", "2b", 0, 0, 0.5], ["Te", "8i", 0.2295, 0.2295, 0.3646]], "relaxed_in": "r²SCAN+rVV10", "starting_structure": "a calculated one from the Materials Project", "slab": {"atoms": 40, "thickness_A": 21.6, "surface_cell": {"a": 7.31, "b": 7.31, "gamma": 107.4}}}, "values": {"mean_surface_energy_J_per_m2": 0.57, "ionisation_energy_eV": [5.2, 4.97], "electron_affinity_eV": [4.9, 4.67], "ionisation_energy_hse06_eV": [5.64, 5.18], "electron_affinity_hse06_eV": [4.8, 4.33], "work_function_eV": [5.18, 4.95], "mean_tensile_surface_stress_averaged_over_directions_N_per_m": 0.6, "outer_atoms_move_out_from_slab_middle_A": [{"Te": 0.32}, {"Si": 0.1, "Te": 0.13, "Hg": -0.51}]}, "ground_state": {"method": "r²SCAN+rVV10", "program": "dft", "energy_above_hull_meV_per_atom": 0, "magnetic_order": "none"}, "notes_on_the_results": {"notes": ["The slab has no gap, because its faces have states of their own or charge passes between them. Moments or a larger reconstruction could open a gap and lower the energy.", "HSE06 was run on a mesh that is coarse for a slab with no gap, so its band edges are less sure.", "The values leave out spin–orbit coupling, which takes the crystal's gap from 0.30 to 0.14 eV, and can move both band edges. If it inverts the bands, the real face may have states that cross the gap.", "Another cut of this face gives 0.61 J/m²."]}, "run_times": {"this_property": ["The learned potential PET-OMat, first guess at the structure, which DFT may not use (8 atoms): 10 s on 4 vCPUs (Intel Xeon).", "The learned potential PET-OMat, screening and relaxations of candidate slabs, 3 runs (at most 128 atoms): from 42 s (1 face) to 3.0 min (12 faces) on 16 vCPUs (Intel Xeon), summing to 4.6 min.", "r²SCAN+rVV10 relaxation in a fixed cell, 11 runs (cell with vacuum): from 1.9 min (24 atoms, 16 k-points, 5 steps) to 24 min (64 atoms, 8 k-points, 5 steps) on 16 vCPUs, summing to 93 min.", "r²SCAN+rVV10 single point, 22 runs: from 25 s (16 atoms, 84 k-points) to 8.9 min (64 atoms, 12 k-points, cell with vacuum) on 16 vCPUs, summing to 67 min.", "r²SCAN+rVV10 single point, 6 runs: from 14 s (8 atoms, 128 k-points) to 2.4 min (24 atoms, 9 k-points, cell with vacuum) on 4 vCPUs (AMD EPYC), summing to 5.5 min.", "r²SCAN+rVV10 single point (64 atoms, 40 k-points, cell with vacuum): 13 min on 32 vCPUs (AMD EPYC).", "r²SCAN+rVV10 single point with band energies, 4 runs (cell with vacuum): from 2.3 min (32 atoms, 25 k-points, bands at 16 k-points) to 30 min (64 atoms, 12 k-points, bands at 17 k-points) on 16 vCPUs, summing to 52 min.", "r²SCAN+rVV10 single point with band energies, 2 runs (8 atoms, bands at 1 k-point): 10 s (75 k-points) and 12 s (5×5×5 k-mesh) on 4 vCPUs (AMD EPYC).", "HSE06 single point with band energies, 2 runs (8 atoms, 75 k-points): 67 s (bands at 3 k-points) and 76 s (bands at 1 k-point) on 16 vCPUs.", "HSE06 single point, 4 runs: from 36 s (8 atoms, 75 k-points) to 17 min (24 atoms, 9 k-points, cell with vacuum) on 16 vCPUs (AMD EPYC), summing to 31 min.", "HSE06 single point, 2 runs (48 atoms, 6 k-points, cell with vacuum): 38 min to 3.4 h each on 32 vCPUs (AMD EPYC).", "Together these used 203 vCPU-hours.", "These runs were for 6 cuts of its faces together."]}}